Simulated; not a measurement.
{"formula": "Cs4Sb2O5", "space_group": "Cm", "property": "lattice thermal conductivity", "of": {"temperature_K": 600}, "method": {"name": "the phonons' Boltzmann equation by relaxation times, with three-phonon and isotope scattering, and wave-like tunnelling between branches, on forces from r²SCAN+rVV10", "program": "The DFT code and phono3py 4.13, with our own scripts for the force constants", "known_error": "In our tests near 300 K, some in PBEsol, crystals that were too anharmonic for this method or had imaginary modes came out at 0.3 to 4 times the measured value."}, "notes": ["The crystal is taken as perfectly ordered, and any mixing of its elements on one kind of site, as in a solid solution, would usually lower the conductivity, and greatly if their masses differ widely.", "An element's sites are numbered in the order in which the structure lists them.", "Wavevectors q are in the reciprocal axes of the conventional cell.", "The values leave out spin–orbit coupling.", "The remaining notes are on the crystal's structure and ground state.", "A real form can lie above another if it is made at high pressure or temperature. DFT can also misrank two forms, as r²SCAN puts rutile above anatase, and hcp Co above bcc.", "The gap in r²SCAN+rVV10 is typically 20 to 30% too narrow, by our tests."], "caution": "Some of these results are doubtful; see the notes after them.", "values": {"conductivity_W_per_m_K": null}, "structure": {"cell": {"a": 10.508, "b": 6.895, "c": 8.115, "beta": 99.52}, "sites": [["Cs", "2a", 0, 0, 0], ["Cs", "2a", 0.0089, 0, 0.5127], ["Cs", "2a", 0.3316, 0, 0.3497], ["Cs", "2a", 0.6623, 0, 0.6506], ["Sb", "2a", 0.3585, 0, 0.8399], ["Sb", "2a", 0.6562, 0, 0.1825], ["O", "2a", 0.5419, 0, 0.9602], ["O", "4b", 0.0861, 0.2854, 0.287], ["O", "4b", 0.378, 0.2131, 0.6957]], "relaxed_in": "r²SCAN+rVV10", "starting_structure": "a calculated one from the Materials Project"}, "ground_state": {"method": "r²SCAN+rVV10", "program": "dft", "energy_above_hull_meV_per_atom": 11, "magnetic_order": "none"}, "notes_on_the_results": {"notes": ["The conductivity isn't settled, since the fitted force constants give imaginary phonons, among them one of 14i cm⁻¹ at q = (1, 0, 1/2) (in the Brillouin zone of Cm), with 58% of its kinetic energy on O (27% on O1 and 22% on O3) and 38% on Cs (16% on Cs2 and 13% on Cs4), so the crystal may be unstable at 0 K in this method, though the error from the fit or the k-points can be as large in a soft mode.", "With the imaginary modes simply left out, phono3py gives 0.34 W/(m K) at 600 K, as a mean over directions, with principal values from 0.23 to 0.40. That is by relaxation times and tunnelling, and without four-phonon scattering. It may be far off, and counts as no value. In our test in DFT, five real crystals with modes of up to 110i cm⁻¹ came out at 0.3 to 1.9 times their measured conductivities.", "Its harmonic spectrum, by frozen waves, leaves it unsettled whether any mode is imaginary. The lowest came out at 10i cm⁻¹ at q = (1, 0, 1/2).", "The remaining notes are on the crystal's structure and ground state.", "The crystal lies 11 meV per atom above another structure of this formula, one built by analogy with a form of Rb₄Sb₂O₅, in space group Pnma."]}, "run_times": {"this_property": ["Drawing of randomly displaced supercells: 3 s on 4 vCPUs (AMD EPYC).", "r²SCAN+rVV10 single point, 128 runs: from 6 s (44 atoms, 4 k-points) to 15 s (55 atoms, 2×2×2 k-mesh) on 16 vCPUs (AMD EPYC), summing to 20 min.", "r²SCAN+rVV10 single point, 18 runs (33 atoms, 4 k-points): 15 to 20 s each on 4 vCPUs (AMD EPYC), summing to 5.5 min.", "r²SCAN DFPT permittivity and Born charges with their ground state (11 atoms, 36 k-points, further k-points of its own for the field's response): 15 s on 16 vCPUs (AMD EPYC).", "phono3py, harmonic phonons, after a fit of force constants to given forces (11 atoms, 882 q-points): 2.5 min on 16 vCPUs (Intel Xeon).", "phono3py, phonon Boltzmann transport by relaxation times with three-phonon scattering, after a fit of force constants to given forces (11 atoms, 882 q-points): 4.6 min on 16 vCPUs (Intel Xeon).", "Together these used 7.7 vCPU-hours."]}}